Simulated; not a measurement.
{"step": "Si2Cl6* → SiCl2SiCl3* + Cl*", "covered_by": "CO*, 6 in the cell, or 5.2 a nm²", "face": "NiSi₂(111)", "about": "Part of a network of reactions for the thermal atomic layer deposition of NiSi2 on itself. The slab was cut from the crystal at rev-vdW-DF2's lattice (a = 5.437 Å), and is 10.9 Å thick, with its lowest 50% of atoms held and Si outermost. In rev-vdW-DF2 it had the lowest surface energy of 18 endings of 9 low-index faces that aren't polar, each in its smallest cell, at chemical potentials midway between those of the film's equilibria with its two neighbouring solids. In rev-vdW-DF2's tests of this slab with Cl, CO and an adatom, a finer k-mesh than the energies' moved an energy of adsorption by up to 0.02 eV (2.5%), a wider cell (where the site was the same) by 0.009 eV (1.1%), and more held layers by 0.01 eV (1.2%), where the percentages are of those energies' mean size.", "method": "Plane-wave PAW DFT in our DFT code. rev-vdW-DF2 made the structures and vibrations, from starts that learned potentials proposed, and r²SCAN+rVV10, optB88-vdW and RPBE are single points on those structures. optB88-vdW is close kin to rev-vdW-DF2, so their agreement shows little. RPBE has no dispersion, so it binds large fragments too weakly, to the slab and to each other. A star marks what is adsorbed. Energies are electronic, with no zero-point energy unless they say so. PET-MAD ran with D3 dispersion. The slab is Ni36Si72, with its lowest 54 atoms held, in a cell of 1.15 nm² by 30 Å, with a dipole correction. Its k-mesh is 2×2 shifted for structures and 3×3 shifted for energies, which are extrapolated from a Gaussian smearing of 0.2 eV. Each energy had a search for lower electronic states. rev-vdW-DF2's also tested for a magnet, and the other methods have spin only where it found one. In a bond or a structure the slab's atoms are marked (s) and the layer's (l), and z is from the slab's highest atom under the layer alone. Atoms count as bonded within 1.22 times the sum of their covalent radii plus 0.1 Å, and hollows of different stacking aren't told apart. Wavenumbers are with the slab held still, so by the reduced mass the stretch of a bond to one of its atoms is too low, by up to about half where that atom is much the lighter. The layer is held still too, so the stretch of a heavy atom's bond to one of its light atoms can be several times too low. The layer's copies are spectators, and whatever the equation names is added to them. Every structure has that same count, which stay whole on the slab but are arranged anew, and its energy is taken against the layer alone, as its own search arranged it, which needn't be the lowest way. What is added can squeeze the spectators into the rest of a small cell, which can cost more than on a wide face at this coverage. Only a metal atom that is added, bare or in a complex, may bond to spectators, and not if one of its ligands is their like. Any other bond to one counts as another species, and so as another step. Whether such a layer would form, or last at a process's temperature, isn't tested here. Each reactant and product is at its lowest found, in a cell of its own with the whole layer. But Si2Cl6* was sought by landing the free molecule, so a lower form may lie behind a barrier. A path may pass through such a form, and the values still count from the given one.", "the_layer_alone_in_rev-vdW-DF2": {"copies_by_their_bonds": {"C to 1 Si": 4, "C to 1 Ni and 1 Si": 2}}, "search": "The learned potential PET-MAD began 18 scans and 40 guesses with the bonds half made, tried tops in 112 further arrangements of the spectators, and refined the lowest. DFT tried 2 of its lowest paths, and a lower one may exist. Moves between sites, of the spectators too, are taken to be faster than the step.", "known_errors": ["Against 15 barriers of small molecules on Ru, Rh, Ir and NiAl, derived from measurements (three are those of functionals that match molecular beams, one of them RPBE), the mean absolute error was 0.41 eV (46% of the mean size) in rev-vdW-DF2, 0.50 (55%) in r²SCAN+rVV10, 0.35 (39%) in optB88-vdW and 0.16 (18%) in RPBE. On average rev-vdW-DF2 put the 7 from the gas 0.56 eV (77%) too low, the 5 splittings on the surface 0.29 eV (31%) too low and the 3 recombinations 0.28 eV (22%) too high. In rev-vdW-DF2, 29 differences between them of over 0.2 eV (0.87 on average) were 58% off, and 86% had the right sign. So rev-vdW-DF2 missed our pass mark (0.2 eV and 25%, with differences under 50% off and 85% right in sign). RPBE met it. Trends between faces are barely tested. No measured case had a halogen, a precursor or a large ligand, or was on Mo or a silicide.", "That check is of clean faces. Among spectators only two values were checked, water's binding among O on Ru and CO's barrier to burning among O on Rh (with 0.44 of a layer, against the measured 0.5), and the mean absolute error was 0.18 eV (20% of the mean size) in rev-vdW-DF2, 0.33 (37%) in r²SCAN+rVV10, 0.18 (21%) in optB88-vdW and 0.27 (30%) in RPBE. These are too few for a pass.", "A lower arrangement may exist. A fragment that is no step's reactant has seldom had such a start.", "Of 161 random states and tops on covered faces, a search twice as long from another seed found one lower by over 0.1 eV for 29 (18%), by 1.12 eV at most, and only a higher one for 25. It found one for 1 of the 2 that had none.", "In 14 random cases with no spin in the narrower cells, VASP's r²SCAN+rVV10 gave the saddles' heights over their two ends within 0.008 eV of this program's on average (1.0% of their mean size), and 0.04 eV at worst."], "outcome": "The top is a saddle that was converged on DFT's forces, with a negative curvature along its mode. DFT relaxations from its two sides gave the structures before and after it. Those could stop at 0.05 eV/Å, so either may be a shelf and no true minimum.", "top_above_the_reactants_eV": {"covered": {"rev-vdW-DF2": 0.87, "r²SCAN+rVV10": 1.05, "optB88-vdW": 0.88, "RPBE": 1.94, "range": "1.07 eV, 90% of their mean size (0.18 eV without RPBE)"}, "clean": {"r²SCAN+rVV10": 0.8, "optB88-vdW": 0.64, "RPBE": 1.09}}, "top_above_the_free_molecule_eV": {"covered": {"rev-vdW-DF2": 0.26, "r²SCAN+rVV10": 0.4, "optB88-vdW": 0.03, "RPBE": 2.4, "range": "2.37 eV, 307% of their mean size (0.37 eV without RPBE)", "signs": "too near zero to tell"}, "clean": {"r²SCAN+rVV10": 0.29, "optB88-vdW": -0.01, "RPBE": 1.47}}, "rise_of_the_top_from_the_clean_face_eV": {"r²SCAN+rVV10": 0.11, "optB88-vdW": 0.04, "RPBE": 0.93, "signs": "agree"}, "rates": {"about": "By transition-state theory, at kT/h over the highest in free energy of the top and the two sides, with no tunnelling, diffusion or count of equivalent paths. Where two fragments meet, a constant is per site, and is to be multiplied by both coverages. The adsorbate's atoms vibrate harmonically on a rigid slab, with imaginary modes and those under 50 cm⁻¹ raised to that, which understates the entropy of what is loosely bound. They leave out the layer's own vibrations and the entropy of its arrangements. The products apart have no energy here, so no rise to them is counted.", "°C": [200, 300, 400], "forward": {"rev-vdW-DF2_zero_point_change_to_the_top_eV": -0.02, "rev-vdW-DF2_prefactor_over_the_top_at_300_°C_per_s": "5.1e+11", "log10_rate_constant_per_s": {"rev-vdW-DF2": [2.6, 4.2, 5.4], "r²SCAN+rVV10": [0.7, 2.6, 4.0], "optB88-vdW": [2.6, 4.2, 5.3], "RPBE": [-8.7, -5.1, -2.6], "range": [11.3, 9.3, 8.0], "range_without_RPBE": [1.9, 1.6, 1.4]}}, "from_the_gas": {"about": "Of an ideal gas that is trapped at every collision, and then either leaves or takes this step, on 15 sites a nm². It assumes a free way to where the path begins, which may be a ready hole in the layer, so the real chance may be orders of magnitude lower.", "collisions_per_site_and_s_at_10_Pa": [4900.0, 4500.0, 4100.0], "log10_chance_per_collision_if_the_way_in_is_free": {"rev-vdW-DF2": [-8.5, -7.8, -7.3], "r²SCAN+rVV10": [-10.0, -9.0, -8.4], "optB88-vdW": [-6.1, -5.8, -5.6], "RPBE": [-31.4, -26.7, -23.4], "range": [25.3, 20.9, 17.8], "range_without_RPBE": [3.9, 3.2, 2.8]}}}, "in_rev-vdW-DF2": {"apart": {"Si2Cl6*": "it lies clear of the slab"}, "along_the_path": {"before": {"eV_against_the_top_on_the_structures_mesh": -0.75, "parting_Si2–Cl4_Å": 2.06, "bonded": "it lies clear of the slab"}, "top": {"eV_against_the_top_on_the_structures_mesh": 0.0, "parting_Si2–Cl4_Å": 2.19, "bonded": "Si to 1 Si"}, "after": {"eV_against_the_top_on_the_structures_mesh": -1.54, "parting_Si2–Cl4_Å": 3.36, "bonded": "Si to 1 Si; Cl to 1 Si"}}, "at_the_top": {"bonds_to_the_slab_Å": {"Si2–Si(s)": [2.84]}, "own_bonds_Å": {"Cl1–Si2": 2.11, "Si2–Cl3": 2.13, "Si2–Cl4": 2.19, "Si2–Si5": 2.36, "Si5–Cl6": 2.04, "Si5–Cl7": 2.07, "Si5–Cl8": 2.06}, "bader_charge_e": -0.3, "bader_charges_e": {"Cl1": -0.7, "Si2": 1.81, "Cl3": -0.7, "Cl4": -0.69, "Si5": 2.11, "Cl6": -0.71, "Cl7": -0.72, "Cl8": -0.71}, "work_function_eV": {"the_layer_alone": 5.04, "with_it": 5.62}, "wavenumbers_cm-1": "81i 24 38 44 52 74 82 87 101 110 132 133 151 178 186 228 230 282 370 431 451 535 553 569", "to_the_nearest_spectators_Å": ["Cl4–C(l) 2.94", "Cl3–O(l) 2.99", "Cl7–O(l) 3.04"], "structure_Å": "Cl1 0.00 0.00 4.57; Si2 1.19 -0.58 2.92; Cl3 0.00 -2.31 2.54; Cl4 1.43 1.52 2.34; Si5 3.20 -1.26 3.96; Cl6 3.10 -1.07 5.99; Cl7 4.76 -0.05 3.34; Cl8 3.53 -3.24 3.53; Si(s) 1.81 -0.90 0.17; C(l) 3.90 2.97 1.64; O(l) -2.71 -3.50 2.14; O(l) 5.48 -2.21 1.33"}}, "notes": ["In RPBE the reactant lies above the free molecule at this structure, so barriers and rates from that state mean little there."], "notes_on_the_results": {"doubts": ["The top, with the layer, moves an atom of the slab by about 0.84 Å, so it doesn't simply lie on the face as that was cut."]}, "run_times": ["a search for a fragment's layers with the learned potential PET-MAD (144 atoms): 4,482 s on 16 vCPUs (AMD EPYC).", "anneals by molecular dynamics, and relaxations with a learned potential, and not DFT (120 atoms): 127 s on one shared H100.", "relaxations with a learned potential, and not DFT (120 atoms): 1 s on one shared H100.", "rev-vdW-DF2 relaxation of a slab in our DFT code, 5 runs (120 atoms): 114 to 365 s each on 16 vCPUs (AMD EPYC, Intel Xeon).", "rev-vdW-DF2 single point on a slab in our DFT code, with a search for lower electronic states, 4 runs (120 to 128 atoms): 50 to 519 s each on 16 vCPUs (AMD EPYC).", "a search for a fragment's poses with the learned potential PET-MAD (116 atoms): 543 s on 16 vCPUs (Intel Xeon).", "a search for a step's saddles with the learned potential PET-MAD, 2 runs (116 to 128 atoms): 2,028 to 5,213 s each on 16 vCPUs (AMD EPYC, Intel Xeon).", "a search for a fragment's poses among spectators with the learned potential PET-MAD (128 atoms): 456 s on 16 vCPUs (Intel Xeon).", "rev-vdW-DF2 search for a saddle and its ends in our DFT code, with the learned potential PET-MAD choosing the steps (128 atoms): 823 s on 16 vCPUs (AMD EPYC).", "r²SCAN+rVV10 single point on a slab in our DFT code, with a search for lower electronic states, 2 runs (120 to 128 atoms): 182 to 214 s each on 16 vCPUs (AMD EPYC).", "optB88-vdW single point on a slab in our DFT code, with a search for lower electronic states, 2 runs (120 to 128 atoms): 77 to 114 s each on 16 vCPUs (AMD EPYC, Intel Xeon).", "RPBE single point on a slab in our DFT code, with a search for lower electronic states, 2 runs (120 to 128 atoms): 45 to 77 s each on 16 vCPUs (AMD EPYC).", "rev-vdW-DF2 force constants of an adsorbate by finite differences in our DFT code, 2 runs (128 atoms): 501 to 1,012 s each on 16 vCPUs (AMD EPYC, Intel Xeon)."]}